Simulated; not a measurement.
{"formula": "SrMg3Cu2", "space_group": "P6/mmm", "property": "relaxed structure and formation energy", "method": {"name": "r²SCAN", "program": "dft", "known_error": "On alloys and other crystals with few anions or none in our tests, it missed measured formation enthalpies by 0.05 eV per atom and volumes by 1.5% on average. Its competing phases and elements may have used any of our builds. Put on one zero, their energies agreed within 0.13 meV per atom in nine of ten, but about one magnetic run in fifty ended in another state."}, "notes": ["A learned potential took the relaxation's first steps, and DFT finished it. No distortion of lower symmetry was looked for, except any that an order of spins or orbitals brings, so the crystal may be unstable against one.", "The hull is built from a list of measured and predicted phases of these elements, in the same method. Most of those were relaxed by a learned potential and then loosely by DFT, which in a few left the potential's cell as it was.", "In our tests the cohesive energies of 22 transition metals missed by 0.4 eV per atom on average, and a compound carries its elements' errors in proportion.", "The states at the Fermi level are averaged over about 0.1 eV.", "A label such as Sr1 counts that element's sites, in the structure's order.", "The formation energy is relative to fcc Sr (ferromagnetic in r²SCAN, unlike the real metal; the moments lower that metal by about 8 meV per Sr atom), hcp Mg and fcc Cu.", "Our list of phases has no other structure of this formula, so none was compared."], "structure": {"cell": {"a": 10.147, "c": 4.42}, "sites": [["Sr", "1a", 0, 0, 0], ["Sr", "2d", "1/3", "2/3", 0.5], ["Mg", "3f", 0.5, 0, 0], ["Mg", "6k", 0.2974, 0, 0.5], ["Cu", "6l", 0.1834, 0.3668, 0]], "relaxed_in": "r²SCAN", "before_relaxation": {"source": "a calculated one from the Alexandria database", "space_group": "P6/mmm", "cell": {"a": 10.2, "c": 4.438}, "sites": [["Sr", "1a", 0, 0, 0], ["Sr", "2d", "1/3", "2/3", 0.5], ["Mg", "3f", 0.5, 0, 0], ["Mg", "6k", 0.2968, 0, 0.5], ["Cu", "6l", 0.1843, 0.3686, 0]]}}, "values": {"formation_energy_eV_per_atom": -0.058, "energy_above_hull_meV_per_atom": 60, "cohesive_energy_eV_per_atom": 2.51, "band_gap_eV": 0.0, "states_at_fermi_level_per_eV_per_atom": 0.46, "unenhanced_sommerfeld_coefficient_mJ_per_K2_per_mol_of_atoms": 1.09, "density_g_per_cm3": 3.64, "volume_Å3_per_atom": 21.9, "magnetic_order": "none", "dimensions_of_bonding": 3, "is_polar": false, "nearest_neighbours_Å": {"Mg–Cu": 2.74, "Sr–Cu": 3.22}, "neighbours": {"Sr1": "6 Cu at 3.22 Å and 12 Mg at 3.74 Å", "Sr2": "6 Cu at 3.44 Å and 12 Mg (6 at 3.58 and 6 at 3.67 Å)", "Mg1": "4 Cu at 2.79 Å, 4 Mg at 3.02 Å and 4 Sr at 3.67 Å", "Mg2": "4 Cu at 2.74 Å, 4 Mg at 3.02 Å and 4 Sr (2 at 3.58 and 2 at 3.74 Å)", "Cu": "6 Mg (4 at 2.74 and 2 at 2.79 Å), 2 Cu at 3.22 Å and 3 Sr (1 at 3.22 and 2 at 3.44 Å)"}, "lowest_mixture_of_other_formulas": [{"formula": "MgCu2", "space_group": "Fd-3m", "share_of_atoms": 0.5, "formation_energy_eV_per_atom": -0.126, "structure_is_from": "the Materials Project"}, {"formula": "SrMg2", "space_group": "P6_3/mmc", "share_of_atoms": 0.5, "formation_energy_eV_per_atom": -0.111, "structure_is_from": "the Materials Project"}], "energy_above_that_mixture_meV_per_atom": 60}, "notes_on_the_results": {"notes": ["The relaxed crystal is itself among the listed phases, one from Alexandria.", "No lower state came from starting with parallel spins."]}, "run_times": {"relaxation_and_ground_state": ["The learned potential PET-MAD, first guess at the structure, which DFT may not use (18 atoms): 15 s on 4 vCPUs (AMD EPYC).", "r²SCAN single point, 3 runs (18 atoms): from 19 s (128 k-points, light settings) to 77 s (45 k-points, spin-polarised) on 4 vCPUs (Intel Xeon), summing to 2.2 min.", "r²SCAN single point, 2 runs (18 atoms, 128 k-points, spin-polarised, light settings): 16 to 27 s each on 16 vCPUs (Intel Xeon).", "r²SCAN relaxation (18 atoms, 144 k-points, 4 steps): 8 s on 16 vCPUs (AMD EPYC).", "r²SCAN single point with band energies (18 atoms, 144 k-points, bands at 88 k-points): 41 s on 16 vCPUs (Intel Xeon).", "Together these used 34 vCPU-minutes."]}}